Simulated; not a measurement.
{"formula": "C10H16CdN2O4S4", "space_group": "P-1", "property": "band gap", "method": {"name": "HSE06, without phonons or spin–orbit coupling, but for the values that name the coupling", "program": "dft"}, "notes": ["Coordinates of k are in the reciprocal axes of the conventional cell."], "values": {"band_gap_eV": 5.39, "gap_type": "direct", "valence_top_at": "zone-boundary point k = (0, 0.5, 0)", "conduction_bottom_at": "zone-boundary point k = (0, 0.5, 0)", "least_direct_gap_eV": 5.39, "band_gap_with_spin_orbit_eV": 5.39}, "structure": {"cell": {"a": 5.957, "b": 8.532, "c": 9.362, "alpha": 121.98, "beta": 99.22, "gamma": 93.58}, "sites": [["N", "2i", 0.3613, 0.1417, 0.1524], ["H", "2i", 0.018, 0.4406, 0.8013], ["H", "2i", 0.0156, 0.74, 0.4233], ["H", "2i", 0.3079, 0.4932, 0.3434], ["H", "2i", 0.3468, 0.4775, 0.0785], ["H", "2i", 0.4296, 0.1066, 0.7016], ["H", "2i", 0.3781, 0.4193, 0.778], ["H", "2i", 0.4388, 0.7326, 0.4727], ["H", "2i", 0.4215, 0.761, 0.0759], ["Cd", "1a", 0, 0, 0], ["C", "2i", 0.0993, 0.6773, 0.3148], ["C", "2i", 0.3315, 0.6228, 0.3466], ["C", "2i", 0.4435, 0.6007, 0.202], ["C", "2i", 0.4311, 0.7788, 0.2009], ["C", "2i", 0.4382, 0.807, 0.8038], ["O", "2i", -0.0102, 0.8138, 0.1203], ["O", "2i", 0.2145, 0.0366, 0.423], ["S", "2i", 0.1609, 0.729, 0.7355], ["S", "2i", 0.1673, 0.8497, 0.2677]], "relaxed_in": "r²SCAN+rVV10", "starting_structure": "a measured one from the Crystallography Open Database"}, "ground_state": {"method": "r²SCAN+rVV10", "program": "dft", "energy_above_hull_meV_per_atom": 218, "band_gap_eV": 4.55, "magnetic_order": "none"}, "notes_on_the_results": {"notes": ["Spin–orbit coupling doesn't change the gap in r²SCAN on this structure, and so is taken not to change HSE06's.", "The remaining notes are on the crystal's structure and ground state.", "Its volume ends 8% smaller than in the measured structure from which it began. The calculation leaves out thermal and zero-point expansion."], "on_the_method": {"known_error": "In our tests on crystals other than halides to which it gave 4 to 6 eV, HSE06 missed 14 measured band gaps by 0.4 eV on average, nearly always too narrow, and 28 edges of absorption by as much, either way."}}, "run_times": {"this_property": ["HSE06 single point with band energies (37 atoms, 18 k-points, bands at 7 k-points): 25 s on 16 vCPUs (AMD EPYC).", "r²SCAN single point, 2 runs (37 atoms): 5 s (36 k-points) and 15 s (112 k-points) on 16 vCPUs (AMD EPYC).", "r²SCAN single point with band energies, 3 runs (37 atoms, 36 k-points): from 7 s (bands at 15 k-points) to 20 s (bands at 116 k-points) on 16 vCPUs (AMD EPYC), summing to 37 s.", "r²SCAN+SOC single point with band energies (37 atoms, 36 k-points, with a search for the band edges over many further k-points): 27 s on 16 vCPUs (AMD EPYC).", "Together these used 29 vCPU-minutes.", "Of these, the runs added for a study of the band edges with spin–orbit coupling (methods run: r²SCAN, r²SCAN+SOC) used 22 vCPU-minutes.", "A calculation may also rest on runs that weren't added for it."]}}